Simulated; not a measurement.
{"formula": "LaP", "space_group": "Fm-3m", "property": "point defect", "of": {"defect": "O on P's site"}, "method": {"name": "r²SCAN+rVV10 supercell at one k-point, searched from several starting structures in PBEsol, corrected for its size, and set against HSE06's band edges", "program": "VASP 6.6.1, with our DFT code for the band edges and the permittivity, and pydefect 0.10.1 for the correction", "known_error": "Twenty donors' levels were 0.15 eV from measured ones on average, but the seven deeper than 0.1 eV were 0.4 off and the worst 1.4; formation energies were 0.5 eV off for Schottky and Frenkel pairs, nearly all in halides, and a like calculation of neutral oxygen vacancies was 0.8 eV off; those tests had no host whose gap r²SCAN closes."}, "caution": "Some of these results are doubtful; see the notes after them.", "structure": {"cell": {"a": 6.05}, "sites": [["La", "4a", 0, 0, 0], ["P", "4b", 0.5, 0.5, 0.5]], "relaxed_in": "r²SCAN+rVV10", "starting_structure": "a measured one from the Crystallography Open Database"}, "values": {"host_band_gap_eV": 0.13, "stable_charges": [1, 0], "transition_levels": [{"charges": "+1/0", "above_valence_band_eV": 0.12, "below_conduction_band_eV": 0.0, "kind": "shallow donor"}], "formation_energy_with_fermi_level_at_valence_band_top_eV": {"+1": -0.04, "0": 0.08}, "formation_energy_with_fermi_level_in_mid_gap_eV": 0.02, "growth_for_these_energies": {"favours_the_defect": "most", "chemical_potentials_from_elements_at_0_K_eV": {"O": -6.16, "P": -3.53}, "in_equilibrium_with": ["solid La₆P₅ from Alexandria", "solid La₂O₃ from the Materials Project"]}}, "ground_state": {"method": "r²SCAN+rVV10", "program": "our DFT code", "energy_above_hull_meV_per_atom": 0, "magnetic_order": "none"}, "notes_on_the_results": {"notes": ["Charges from +1 to −1 were calculated, in a supercell of 54 atoms whose images lie 12.8 Å apart. There, at one mean-value k-point, away from Γ, VASP relaxed seven defect structures with PBEsol, and then, with r²SCAN+rVV10, the best at each charge that the defect held. A relaxation stops, often at its first step in the second functional, once it is predicted to gain under 4 meV more in the first or 8 meV in the second, and that gain is counted. One that runs out of steps may have up to 50 meV left. The size correction (after Kumagai and Oba) uses a static permittivity of 58. Across a direct gap of only 0.32 eV that permittivity may be too large, and so the correction too small. It may also be unconverged.", "Aligned by the mean electrostatic potential, HSE06's valence-band top lies 0.11 eV below r²SCAN+rVV10's, and its conduction-band bottom 0.03 eV below r²SCAN+rVV10's, whose gap is 0.05 eV with the supercell's settings. Unless it is said below, a deep level stays put while those edges move, so its depth changes by that edge's shift.", "The level (+1/0) is shallow: no deeper state of its electron was found by a search that began in PBEsol, and a hydrogen-like model with a calculated band mass of 0.16 free-electron masses binds it by under 0.01 eV.", "At a charge of +1, it has 3 La at 2.41 to 2.44 Å, where P had 6 La at 3.03 Å (of which 3 La are now 3.66 Å away), and lies 0.8 Å off the site.", "Much of the conduction-band bottom lies on La, whose 4f levels r²SCAN+rVV10 misplaces, so the defect's levels are less sure than usual. At a charge of −1 the extra electrons spread widely from each of the search's usual starting structures that settled in PBEsol, whose conduction band lies too low. So three distorted starting structures were relaxed again at a k-point where that band lies 0.23 eV higher. None gave a settled structure with those electrons localised in the gap. A DX centre isn't ruled out.", "O₂ is taken as no richer than at 1000 K and 1 bar, and all else is at 0 K. With the Fermi level less than 0.04 eV above the valence-band top its energy is below zero, so it would form until it had pushed the Fermi level back.", "With so narrow a gap in r²SCAN the bands are far from parabolic, so the band mass is rough, and so is a shallow level's depth. Only the nearest neighbours are listed, so longer bonds may be left out.", "The remaining notes are on the crystal's structure and ground state.", "The ground state's bands, in r²SCAN+rVV10, touch or overlap only slightly, and that functional can close a real gap."]}, "run_times": {"this_property": ["Our DFT code, r²SCAN single point, 2 runs (2 atoms): 4 s (6×6×6 k-mesh) and 7 s (16×16×16 k-mesh) on 4 vCPUs (AMD EPYC).", "Our DFT code, r²SCAN single point with band energies, 4 runs (2 atoms): from 4 s (9×9×9 k-mesh, bands at 3 k-points) to 6 s (9×9×9 k-mesh, bands at 132 k-points) on 4 vCPUs (AMD EPYC), summing to 20 s.", "Our DFT code, HSE06 single point with band energies, 4 runs (2 atoms, 7×7×7 k-mesh): from 13 s (bands at 2 k-points) to 34 s (bands at 6 k-points) on 16 vCPUs (AMD EPYC), summing to 84 s.", "Our DFT code, r²SCAN DFPT Γ-point phonons, permittivity and Born charges with their ground state (2 atoms, 9×9×9 k-mesh, 14×14×14 k-mesh for the density and further k-points of its own for the field's response): 19 s on 4 vCPUs (AMD EPYC).", "pydefect, finite-size charge corrections, 6 runs: 2 s each on 4 vCPUs, summing to 12 s.", "Its runs, timed or not, include those on the perfect crystal, and any on an element, but not those behind its hull of competing phases."]}}